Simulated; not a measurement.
{"formula": "Ba2La3Se6", "space_group": "C2/m", "property": "relaxed structure and formation energy", "method": {"name": "r²SCAN+rVV10", "program": "dft"}, "notes": ["A learned potential took the relaxation's first steps, and DFT finished it. No distortion of lower symmetry was looked for, except any that an order of spins or orbitals brings, so the crystal may be unstable against one.", "The hull is built from a list of measured and predicted phases of these elements, in the same method. Most of those were relaxed by a learned potential and then loosely by DFT, which in a few left the potential's cell as it was.", "The states at the Fermi level are averaged over about 0.1 eV.", "A label such as La1 counts that element's sites, in the structure's order.", "The formation energy is relative to bcc Ba, double hcp La and trigonal Se.", "Our list of phases has no other structure of this formula, so none was compared."], "values": {"formation_energy_eV_per_atom": -2.303, "energy_above_hull_meV_per_atom": 62, "cohesive_energy_eV_per_atom": 5.33, "band_gap_eV": 0.0, "states_at_fermi_level_per_eV_per_atom": 0.32, "unenhanced_sommerfeld_coefficient_mJ_per_K2_per_mol_of_atoms": 0.76, "density_g_per_cm3": 5.17, "volume_Å3_per_atom": 34.05, "magnetic_order": "none", "dimensions_of_bonding": 3, "is_polar": false, "nearest_neighbours_Å": {"La–Se": 3.03, "Ba–Se": 3.26}, "neighbours": {"Ba": "6 Se at 3.26 Å [BaSe₆ octahedron, angles 84 to 97°]", "La1": "6 Se (2 at 3.03 and 4 at 3.04 Å) [LaSe₆ octahedron, angles 87 to 93°]", "La2": "6 Se (2 at 3.03 and 4 at 3.04 Å) [LaSe₆ octahedron, angles 87 to 94°]", "Se1": "3 La at 3.03 Å and 2 Ba at 3.26 Å", "Se2": "3 La at 3.04 Å and 2 Ba at 3.26 Å"}, "lowest_mixture_of_other_formulas": [{"formula": "BaLa2Se4", "space_group": "I-42d", "share_of_atoms": 0.636, "formation_energy_eV_per_atom": -2.383, "structure_is_from": "the Materials Project"}, {"formula": "BaSe", "space_group": "Fm-3m", "share_of_atoms": 0.182, "formation_energy_eV_per_atom": -2.395, "structure_is_from": "the Materials Project"}, {"formula": "LaSe", "space_group": "Fm-3m", "share_of_atoms": 0.182, "formation_energy_eV_per_atom": -2.274, "structure_is_from": "the Materials Project"}], "energy_above_that_mixture_meV_per_atom": 62}, "structure": {"cell": {"a": 7.594, "b": 13.129, "c": 7.919, "beta": 108.43}, "sites": [["Ba", "4g", 0, 0.1677, 0], ["La", "2c", 0, 0, 0.5], ["La", "4h", 0, 0.3361, 0.5], ["Se", "4i", 0.2551, 0, 0.2735], ["Se", "8j", 0.2387, 0.1683, 0.7223]], "relaxed_in": "r²SCAN+rVV10", "before_relaxation": {"source": "a calculated one from the Alexandria database", "space_group": "C2/m", "cell": {"a": 7.65, "b": 13.229, "c": 7.991, "beta": 108.45}, "sites": [["Ba", "4g", 0, 0.1676, 0], ["La", "2c", 0, 0, 0.5], ["La", "4h", 0, 0.336, 0.5], ["Se", "4i", 0.255, 0, 0.2765], ["Se", "8j", 0.2373, 0.1688, 0.7196]]}}, "notes_on_the_results": {"notes": ["Through its 6 Se, Ba shares edges with 3 Ba and 6 La, and corners with 6 La. Through its 6 Se, each La shares edges with 4 Ba and 6 La, and corners with 4 Ba.", "The relaxed crystal is itself among the listed phases, one from Alexandria.", "No lower state came from starting with parallel spins."], "on_the_method": {"known_error": "On compounds with a large volume per atom in our tests, it missed measured formation enthalpies by 0.06 eV per atom and volumes by 1.7% on average. Its competing phases and elements may have used any of our builds. Put on one zero, their energies agreed within 0.13 meV per atom in nine of ten, but about one magnetic run in fifty ended in another state."}}, "run_times": {"relaxation_and_ground_state": ["The learned potential PET-MAD, first guess at the structure, which DFT may not use (11 atoms): 13 s on 4 vCPUs (AMD EPYC).", "r²SCAN+rVV10 single point (11 atoms, 3×3×3 k-mesh, spin-polarised): 19 s on 4 vCPUs (AMD EPYC).", "r²SCAN+rVV10 single point, 4 runs (11 atoms): from 8 s (100 k-points, light settings) to 16 s (256 k-points) on 16 vCPUs (AMD EPYC), summing to 44 s.", "r²SCAN+rVV10 relaxation (11 atoms, 96 k-points, 4 steps): 13 s on 16 vCPUs (AMD EPYC).", "r²SCAN+rVV10 single point with band energies (11 atoms, 135 k-points, bands at 186 k-points): 20 s on 16 vCPUs (AMD EPYC).", "Together these used 23 vCPU-minutes."]}}